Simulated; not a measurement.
{"step": "Rh(acac)(CO)2* → Rh(CO)2* + acac*", "covered_by": "Si*, 16 in the cell, or 10.2 a nm²", "abbreviations": {"acac": "acetylacetonate, C5H7O2"}, "face": "Rh(111)", "about": "Part of a network of reactions for the thermal atomic layer deposition of Rh on itself. The slab was cut from the crystal at rev-vdW-DF2's lattice (a = 3.811 Å), and is 6.6 Å thick, with its lowest 50% of atoms held. In rev-vdW-DF2's tests of this slab with Cl, CO and an adatom, a finer k-mesh than the energies' moved an energy of adsorption by up to 0.01 eV (0.6%), a wider cell (where the site was the same) by 0.04 eV (2.1%), and more held layers by 0.06 eV (3.0%), where the percentages are of those energies' mean size. The clean slab has no moment in rev-vdW-DF2, but r²SCAN+rVV10 has a magnetic state that is 3 meV an atom lower, which isn't used.", "method": "Plane-wave PAW DFT in our DFT code. rev-vdW-DF2 made the structures and vibrations, from starts that learned potentials proposed, and r²SCAN+rVV10, optB88-vdW and RPBE are single points on those structures. optB88-vdW is close kin to rev-vdW-DF2, so their agreement shows little. RPBE has no dispersion, so it binds large fragments too weakly, to the slab and to each other. A star marks what is adsorbed. Energies are electronic, with no zero-point energy unless they say so. PET-MAD ran with D3 dispersion. The slab is Rh100, with its lowest 50 atoms held, in a cell of 1.57 nm² by 27.5 Å, with a dipole correction. Its k-mesh is 2×2 shifted for structures and 3×3 for energies, which are extrapolated from a Gaussian smearing of 0.2 eV. Each energy had a search for lower electronic states. rev-vdW-DF2's also tested for a magnet, and the other methods have spin only where it found one. In a bond or a structure the slab's atoms are marked (s) and the layer's (l), and z is from the slab's highest atom under the layer alone. Atoms count as bonded within 1.22 times the sum of their covalent radii plus 0.1 Å, and hollows of different stacking aren't told apart. Wavenumbers are with the slab held still, so by the reduced mass the stretch of a bond to one of its atoms is too low, by up to about half where that atom is much the lighter. The layer is held still too, so the stretch of a heavy atom's bond to one of its light atoms can be several times too low. The layer serves as the surface. Its atoms stay near their places in the lowest arrangement found in which all touch the slab, and none of the slab's moves by over about 1.8 Å. Each energy is taken against that layer alone. Whatever the equation names is added to the whole layer. Whether such a layer would form, or last at a process's temperature, isn't tested here. Each reactant and product is at its lowest found, in a cell of its own with the whole layer.", "the_layer_alone_in_rev-vdW-DF2": {"copies_by_their_bonds": {"Si to 3 Rh": 16}, "contacts_of_bonding_length_between_copies": {"Si–Si": 19}}, "search": "The learned potential PET-MAD began 32 scans, and refined the lowest. DFT tried 2 of its lowest paths, and a lower one may exist. Moves between sites are taken to be faster than the step.", "known_errors": ["Against 15 barriers of small molecules on Ru, Rh, Ir and NiAl, derived from measurements (three are those of functionals that match molecular beams, one of them RPBE), the mean absolute error was 0.41 eV (46% of the mean size) in rev-vdW-DF2, 0.50 (55%) in r²SCAN+rVV10, 0.35 (39%) in optB88-vdW and 0.16 (18%) in RPBE. On average rev-vdW-DF2 put the 7 from the gas 0.56 eV (77%) too low, the 5 splittings on the surface 0.29 eV (31%) too low and the 3 recombinations 0.28 eV (22%) too high. In rev-vdW-DF2, 29 differences between them of over 0.2 eV (0.87 on average) were 58% off, and 86% had the right sign. So rev-vdW-DF2 missed our pass mark (0.2 eV and 25%, with differences under 50% off and 85% right in sign). RPBE met it. Trends between faces are barely tested. No measured case had a halogen, a precursor or a large ligand, or was on Mo or a silicide.", "In all 26 whole reactions that were checked against tabulated enthalpies (of metal halides, carbonyls and RuO₄), all four methods put the way from the gaseous precursor to the film too far uphill, by a mean 1.6 to 1.9 eV a molecule (47% to 57% of the mean size). Their spread doesn't show this error, and how it's shared among the steps is unknown.", "That check is of clean faces. Among spectators only two values were checked, water's binding among O on Ru and CO's barrier to burning among O on Rh (with 0.44 of a layer, against the measured 0.5), and the mean absolute error was 0.18 eV (20% of the mean size) in rev-vdW-DF2, 0.33 (37%) in r²SCAN+rVV10, 0.18 (21%) in optB88-vdW and 0.27 (30%) in RPBE. These are too few for a pass.", "A lower arrangement may exist. A fragment that is no step's reactant has seldom had such a start.", "Of 161 random states and tops on covered faces, a search twice as long from another seed found one lower by over 0.1 eV for 29 (18%), by 1.12 eV at most, and only a higher one for 25. It found one for 1 of the 2 that had none.", "In 14 random cases with no spin in the narrower cells, VASP's r²SCAN+rVV10 gave the saddles' heights over their two ends within 0.008 eV of this program's on average (1.0% of their mean size), and 0.04 eV at worst."], "outcome": "The top is a saddle that was converged on DFT's forces, with a negative curvature along its mode. DFT relaxations from its two sides gave the structures before and after it. Those could stop at 0.05 eV/Å, so either may be a shelf and no true minimum.", "top_above_the_reactants_eV": {"covered": {"r²SCAN+rVV10": 0.37, "optB88-vdW": 0.24, "RPBE": 0.32}, "clean": {"rev-vdW-DF2": 0.96, "r²SCAN+rVV10": 0.95, "optB88-vdW": 0.98, "RPBE": 0.9}}, "top_above_the_free_molecule_eV": {"covered": {"r²SCAN+rVV10": -3.32, "optB88-vdW": -2.79, "RPBE": -1.27, "signs": "agree"}, "clean": {"rev-vdW-DF2": -2.31, "r²SCAN+rVV10": -2.99, "optB88-vdW": -2.29, "RPBE": 0.23}}, "rise_of_the_top_from_the_clean_face_eV": {"r²SCAN+rVV10": -0.32, "optB88-vdW": -0.5, "RPBE": -1.5, "signs": "agree"}, "rates": {"about": "By transition-state theory, at kT/h over the highest in free energy of the top and the two sides, with no tunnelling, diffusion or count of equivalent paths. Where two fragments meet, a constant is per site, and is to be multiplied by both coverages. The adsorbate's atoms vibrate harmonically on a rigid slab, with imaginary modes and those under 50 cm⁻¹ raised to that, which understates the entropy of what is loosely bound. They leave out the layer's own vibrations and the entropy of its arrangements. The products apart have no energy here, so no rise to them is counted.", "°C": [200, 300, 400], "forward": {"rev-vdW-DF2_zero_point_change_to_the_top_eV": -0.02, "rev-vdW-DF2_prefactor_over_the_top_at_300_°C_per_s": "1.8e+13", "log10_rate_constant_per_s": {"rev-vdW-DF2": [10.6, 11.1, 11.5], "r²SCAN+rVV10": [9.5, 10.2, 10.7], "optB88-vdW": [10.9, 11.3, 11.7], "RPBE": [10.1, 10.7, 11.1], "range": [1.4, 1.1, 1.0], "range_without_RPBE": [1.4, 1.1, 1.0]}}, "from_the_gas": {"about": "Of an ideal gas that is trapped at every collision, and then either leaves or takes this step, on 15 sites a nm².", "collisions_per_site_and_s_at_10_Pa": [5000.0, 4600.0, 4200.0], "log10_chance_per_collision": {"rev-vdW-DF2": [0.0, 0.0, 0.0], "r²SCAN+rVV10": [0.0, 0.0, 0.0], "optB88-vdW": [0.0, 0.0, 0.0], "RPBE": [0.0, 0.0, 0.0], "range": [0.0, 0.0, 0.0], "range_without_RPBE": [0.0, 0.0, 0.0]}}}, "in_rev-vdW-DF2": {"apart": {"Rh(acac)(CO)2*": "Rh to 3 Si; O to 1 Si"}, "along_the_path": {"before": {"eV_against_the_top_on_the_structures_mesh": -0.25, "parting_Rh1–O15_Å": 2.26, "bonded": "Rh to 3 Si; O to 1 Si"}, "top": {"eV_against_the_top_on_the_structures_mesh": 0.0, "parting_Rh1–O15_Å": 2.76, "bonded": "Rh to 3 Si; O to 1 Si"}, "after": {"eV_against_the_top_on_the_structures_mesh": -0.92, "parting_Rh1–O15_Å": 5.48, "bonded": "Rh to 3 Si; O to 1 Si (×2)"}}, "at_the_top": {"bonds_to_the_slab_Å": {"Rh1–Si(l)": [2.38, 2.42, 2.46], "O7–Si(l)": [1.68]}, "own_bonds_Å": {"C2–C6": 1.49, "C6–O7": 1.35, "C6–C8": 1.36, "C8–C10": 1.44, "C10–C11": 1.51, "C10–O15": 1.25, "Rh1–C16": 1.93, "C16–O17": 1.15, "Rh1–C18": 1.94, "C18–O19": 1.15}, "bader_charge_e": -1.25, "bader_charges_e": {"Rh1": -0.12, "C2": 0.02, "C6": 0.58, "O7": -1.38, "C8": -0.02, "C10": 0.88, "C11": -0.01, "O15": -1.14, "C16": 0.96, "O17": -1.11, "C18": 0.97, "O19": -1.11}, "work_function_eV": {"the_layer_alone": 5.13, "with_it": 4.26}, "wavenumbers_cm-1": "78i 37 38 45 52 56 58 66 81 96 109 110 126 131 177 191 239 318 335 359 364 395 406 413 438 445 495 527 613 626 795 915 927 993 1000 1006 1009 1156 1212 1330 1336 1353 1404 1406 1417 1429 1504 1606 1988 2015 2919 2943 2984 3004 3044 3050 3108", "structure_Å": "Rh1 0.00 0.00 3.54; C2 5.84 3.28 4.95; H3 6.32 3.95 4.21; H4 5.77 3.81 5.91; H5 6.49 2.40 5.05; C6 4.49 2.88 4.46; O7 4.52 2.09 3.37; C8 3.33 3.25 5.07; H9 3.42 3.90 5.95; C10 2.02 2.81 4.68; C11 0.84 3.26 5.51; H12 0.02 3.57 4.84; H13 1.10 4.09 6.18; H14 0.48 2.42 6.12; O15 1.84 2.04 3.71; C16 -1.41 0.88 4.52; O17 -2.32 1.33 5.06; C18 0.36 -1.59 4.60; O19 0.51 -2.59 5.15; Si(l) 0.08 1.57 1.70; Si(l) 1.47 -0.76 1.73; Si(l) -1.26 -0.85 1.70; Si(l) 4.08 2.19 1.74"}}, "notes": ["Rh(acac)(CO)2* is bound differently on the clean face (Rh to 3 Rh; C to 1 Rh (×4); O to 1 Rh), so the two faces' values are of unlike states."], "run_times": ["a search for a fragment's layers with the learned potential PET-MAD (133 atoms): 6,800 s on 16 vCPUs (Intel Xeon).", "anneals by molecular dynamics, and relaxations with a learned potential, and not DFT (116 atoms): 136 s on one shared H100.", "relaxations with a learned potential, and not DFT (116 atoms): 2 s on one shared H100.", "rev-vdW-DF2 relaxation of a slab in our DFT code, 4 runs (116 atoms): 105 to 143 s each on 16 vCPUs (AMD EPYC, Intel Xeon).", "rev-vdW-DF2 single point on a slab in our DFT code, with a search for lower electronic states, 4 runs (116 to 135 atoms): 72 to 2,263 s each on 16 vCPUs (AMD EPYC, Intel Xeon).", "a search for a fragment's poses with the learned potential PET-MAD (135 atoms): 3,171 s on 16 vCPUs (AMD EPYC).", "a search for a step's saddles with the learned potential PET-MAD (135 atoms): 1,857 s on 16 vCPUs (Intel Xeon).", "rev-vdW-DF2 search for a saddle and its ends in our DFT code, with the learned potential PET-MAD choosing the steps (135 atoms): 2,206 s on 16 vCPUs (AMD EPYC).", "r²SCAN+rVV10 single point on a slab in our DFT code, with a search for lower electronic states, 2 runs (116 to 135 atoms): 537 to 1,183 s each on 16 vCPUs (AMD EPYC, Intel Xeon).", "optB88-vdW single point on a slab in our DFT code, with a search for lower electronic states, 2 runs (116 to 135 atoms): 141 to 226 s each on 16 vCPUs (Intel Xeon).", "RPBE single point on a slab in our DFT code, with a search for lower electronic states, 2 runs (116 to 135 atoms): 222 to 378 s each on 16 vCPUs (AMD EPYC, Intel Xeon).", "rev-vdW-DF2 force constants of an adsorbate by finite differences in our DFT code, 4 runs (135 atoms): 1,207 to 4,925 s each on 16 vCPUs (AMD EPYC, Intel Xeon)."]}